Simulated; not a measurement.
{"formula": "PbMoO4", "space_group": "I4_1/a", "property": "relaxed structure and ground state", "method": {"name": "r²SCANh", "program": "dft", "in_general": "The crystal is relaxed with density functional theory in a plane-wave PAW code, using r²SCANh, a hybrid of r²SCAN with a tenth of exact exchange, with spin. DFT starts from a learned potential's guess (PET-MAD or PET-OMat) where that lies near the starting structure, and from the starting structure too where the guess goes far. A few collinear magnetic orders are tried wherever a moment survives, and the relaxation keeps the starting symmetry unless such an order lowers it. All this is at 0 K, for perfectly ordered crystals, without zero-point energy, spin–orbit coupling, a Hubbard U or long-range dispersion forces. Here r²SCAN relaxes each crystal first and searches its magnetic orders. r²SCANh then relaxes it again on a coarser k-mesh, and its energy is corrected to the usual mesh by the change that r²SCAN shows between the two. That leaves an error of about 2 meV per atom in an insulator, and up to 20 in a metal. Where both functionals give a crystal no moments and a gap of over 0.15 eV, and r²SCAN shows that the coarser mesh displaces its structure, that is corrected in the same way.", "caveats": ["Spin–orbit coupling, which is left out, may narrow this gap. In our tests on 186 insulators with lead, pooled over methods from PBE and r²SCAN to hybrids and G₀W₀, it took 0.3 eV off the gap in the median, and up to 1.4."]}, "structure": {"origin_choice": 2, "cell": {"a": 5.447, "c": 12.047}, "sites": [["Pb", "4a", 0, 0.25, 0.125], ["Mo", "4b", 0, 0.25, 0.625], ["O", "16f", 0.1376, 0.017, 0.706]], "relaxed_in": "r²SCANh", "starting_structure": "a measured one from the Crystallography Open Database", "before_relaxation": {"space_group": "I4_1/a", "origin_choice": 2, "cell": {"a": 5.431, "c": 12.106}, "sites": [["Pb", "4a", 0, 0.25, 0.125], ["Mo", "4b", 0, 0.25, 0.625], ["O", "16f", 0.1366, 0.0148, 0.7061]]}}, "values": {"volume_Å3_per_atom": 14.89, "density_g_per_cm3": 6.82, "formation_energy_eV_per_atom": -1.939, "band_gap_eV": 3.72, "least_direct_gap_eV": 3.87, "magnetic_order": "none"}, "measured": ["Measured at an unlisted temperature: a = 5.431 Å and c = 12.106 Å (Leciejewicz, Zeitschrift für Kristallographie 121, 158, 1965; COD 9008105). The relaxed volume is 0.1% larger. In the measured cell, the relaxed fractional coordinates put every atom within 0.02 Å of its measured place."], "notes_on_the_results": {"notes": ["Relaxed PbMoO₄: space group I4_1/a, 12 atoms in the primitive cell, 14.89 Å³ per atom, 6.82 g/cm³", "Neighbours: Pb has 8 O (4 at 2.61 and 4 at 2.64 Å) [PbO₈ triangular dodecahedron]. Mo has 4 O at 1.77 Å [MoO₄ tetrahedron]. O has 1 Mo at 1.77 Å and 2 Pb at 2.61 and 2.64 Å. The shortest Pb–Mo distance is 3.85 Å.", "Formation energy: −1.939 eV per atom, from fcc Pb (space group Fm-3m), bcc Mo (space group Im-3m) and O₂ molecules.", "Magnetism: no moments.", "r²SCAN had relaxed the crystal to 14.96 Å³ per atom.", "Band gap (r²SCANh): 3.72 eV, indirect, from a point near k = (0.34, 0.4, 0) to a point near k = (0.47, 0.03, 0.08). The least direct gap is 3.87 eV, at a point near k = (0.47, 0.01, 0). Spin–orbit coupling, which is left out, may narrow this gap. In our tests on 186 insulators with lead, pooled over methods from PBE and r²SCAN to hybrids and G₀W₀, it took 0.3 eV off the gap in the median, and up to 1.4. On this structure r²SCAN's gap is 3.05 eV, and its least direct gap is 3.19 eV. Here k is in the reciprocal axes of the conventional cell."]}, "run_times": {"this_calculation": ["r²SCAN single point, 3 runs (12 atoms): from 3 s (16 k-points) to 16 s (75 k-points, spin-polarised) on 4 vCPUs (Intel Xeon), summing to 27 s.", "r²SCAN relaxation (12 atoms, 75 k-points, 6 steps): 25 s on 4 vCPUs (Intel Xeon).", "r²SCAN relaxation (12 atoms, 200 k-points, 2 steps): 3 s on one H100 GPU.", "r²SCANh relaxation (12 atoms, 16 k-points, 5 steps): 89 s on 16 vCPUs (Intel Xeon).", "r²SCAN single point with band energies, 3 runs (12 atoms, 75 k-points): from 5 s (bands at 15 k-points) to 9 s (bands at 51 k-points) on 4 vCPUs (Intel Xeon), summing to 21 s.", "r²SCANh single point with band energies (12 atoms, 32 k-points, bands at 3 k-points): 61 s on 16 vCPUs (Intel Xeon).", "Together these used 45 vCPU-minutes and 3 s of an H100."]}}